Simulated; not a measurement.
{"formula": "Ge5SbTe7", "space_group": "Cm", "property": "plasma frequency and Fermi velocity", "method": {"name": "r²SCAN+rVV10", "program": "The DFT code and BoltzTraP2 26.3.1", "known_error": "In our tests on 28 metals, its plasma frequencies missed the measured ones by 13% in the median and were mostly too high, most of all in the magnets Fe and FeSn, at 1.7 and 2.6 times the measured."}, "notes": ["BoltzTraP2 interpolated the bands from 1748 irreducible k-points. The sums over the Fermi surface are at 300 K, without spin–orbit coupling. The plasma frequency is Drude's, unscreened. All electrons are taken to have one mean free path λ, which isn't calculated. Correlations that make electrons heavier are left out."], "structure": {"cell": {"a": 13.986, "b": 4.126, "c": 25.34, "beta": 92.38}, "sites": [["Ge", "2a", 0, 0, 0], ["Ge", "2a", -0.0019, 0, 0.3467], ["Ge", "2a", 0.1555, 0, 0.7847], ["Ge", "2a", 0.1744, 0, 0.5656], ["Ge", "2a", 0.2779, 0, 0.2761], ["Ge", "2a", 0.2804, 0, 0.06], ["Ge", "2a", 0.4405, 0, 0.8441], ["Ge", "2a", 0.4612, 0, 0.497], ["Ge", "2a", 0.7227, 0, 0.4135], ["Ge", "2a", 0.7266, 0, 0.9187], ["Sb", "2a", 0.5396, 0, 0.1708], ["Sb", "2a", 0.889, 0, 0.6428], ["Te", "2a", 0.0838, 0, 0.4603], ["Te", "2a", 0.0984, 0, 0.8892], ["Te", "2a", 0.1897, 0, 0.1688], ["Te", "2a", 0.2535, 0, 0.6732], ["Te", "2a", 0.3516, 0, 0.3879], ["Te", "2a", 0.3769, 0, 0.962], ["Te", "2a", 0.5342, 0, 0.7499], ["Te", "2a", 0.5482, 0, 0.5994], ["Te", "2a", 0.6234, 0, 0.3157], ["Te", "2a", 0.6562, 0, 0.0259], ["Te", "2a", 0.8157, 0, 0.5344], ["Te", "2a", 0.8203, 0, 0.8127], ["Te", "2a", 0.9008, 0, 0.248], ["Te", "2a", 0.9265, 0, 0.1006]], "relaxed_in": "r²SCAN+rVV10", "starting_structure": "a calculated one from the Alexandria database"}, "values": {"plasma_frequency_eV": 1.59, "rms_fermi_velocity_1e5_m_per_s": 2.52, "resistivity_times_mean_free_path_1e-16_ohm_m2": 55.1, "lowest_plasma_frequency_eV": 1.14, "highest_plasma_frequency_eV": 2.0, "resistivity_times_mean_free_path_along_best_axis_1e-16_ohm_m2": 38.4, "resistivity_times_mean_free_path_along_worst_axis_1e-16_ohm_m2": 84.1}, "ground_state": {"method": "r²SCAN+rVV10", "program": "dft", "energy_above_hull_meV_per_atom": 59, "magnetic_order": "none"}, "notes_on_the_results": {"notes": ["The plasma frequency is 2.00 eV along b, 1.49 at 2° from the normal to the bc plane and 1.14 at 2° from c, with a root mean square of 1.59. On their own k-mesh, these sums have 0.43 states per eV and atom at the Fermi level.", "The resistivity times λ is 38.4 × 10⁻¹⁶ Ω m² along b, 60.5 at 8° from the normal to the bc plane and 84.1 at 8° from c, with a harmonic mean of 55.1."]}, "run_times": {"this_property": ["r²SCAN+rVV10 single point with band energies, 10 runs (26 atoms, 80 k-points): from 67 s (bands at 43 k-points) to 9.8 min (bands at 874 k-points) on 16 vCPUs (AMD EPYC), summing to 54 min.", "BoltzTraP2, band interpolation and Boltzmann transport, 5 runs (26 atoms, 10 bands): from 2 s (43 irreducible k-points) to 14 s (1,748 irreducible k-points) on 4 vCPUs (AMD EPYC), summing to 26 s.", "Together these used 14 vCPU-hours."]}}